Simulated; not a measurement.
{"formula": "Y2MgN", "space_group": "P6_3/mmc", "property": "electric field gradients and quadrupole couplings", "method": {"name": "r²SCAN", "program": "dft", "known_error": "In our tests on 74 crystals, none a known magnet or with a U, 83 quadrupole couplings lay typically 10% from the measured ones, but small ones can be far off, and in four salts with nearly degenerate d orbitals Fe's Mössbauer splittings were mostly 1.6 to 3 times too large."}, "notes": ["The gradients are for atoms at rest. Vzz is the tensor's principal value of largest size. A coupling is the size of eQVzz/h, for the isotope's tabulated quadrupole moment Q (Stone, IAEA, INDC(NDS)-0833, 2021).", "The gradients are those of the magnetic state, whose order, uneven filling of the orbitals or slight distortion can give a site a gradient or an asymmetry that the structure's symmetry forbids. Where it makes a site's atoms differ, the largest is given. An NQR line leaves out the hyperfine field of that order, which would split it."], "caution": "Some of these results are doubtful; see the notes after them.", "values": {"sites": {"Y": {"Vzz_1e21_V_per_m2": -0.48, "asymmetry": 0.0}, "Mg": {"Vzz_1e21_V_per_m2": -1.25, "asymmetry": 0.0, "isotope": "25Mg", "quadrupole_coupling_size_MHz": 5.99, "highest_NQR_line_MHz": 1.8}, "N": {"Vzz_1e21_V_per_m2": 0.34, "asymmetry": 0.0, "Vzz_axis": "along c", "isotope": "14N", "quadrupole_coupling_size_MHz": 0.166, "highest_NQR_line_MHz": 0.125}}}, "structure": {"cell": {"a": 3.478, "c": 16.866}, "sites": [["Y", "4f", "1/3", "2/3", 0.5788], ["Mg", "2c", "1/3", "2/3", 0.25], ["N", "2a", 0, 0, 0]], "relaxed_in": "r²SCAN", "starting_structure": "a calculated one from the Alexandria database"}, "ground_state": {"method": "r²SCAN", "program": "dft", "energy_above_hull_meV_per_atom": 112, "magnetic_order": "antiferromagnetic"}, "notes_on_the_results": {"notes": ["By Löwdin's projections, N's p orbital along the axis of Vzz holds 1.40 electrons, and the two across it 1.42 each on average. These counts move charge from anions to cations, so they compare only between sites with like neighbours, and to about 0.03 electron. In our tests an imbalance of under 0.2 electron followed the gradient poorly.", "At Y and Mg, a coarser mesh of k-points may change the gradient by up to a quarter, or by 0.04 × 10²¹ V/m² where it is small.", "The remaining notes are on the crystal's structure and ground state.", "Only some starts reach its moments, and DFT often gives such a metal moments that the real one lacks, so this one's may not be real."]}, "run_times": {"this_property": ["r²SCAN single point with electric field gradients, 2 runs (8 atoms, spin-polarised): 47 s (1,296 k-points) and 55 s (2,880 k-points) on 16 vCPUs (AMD EPYC).", "r²SCAN single point (8 atoms, 588 k-points, spin-polarised): 21 s on 16 vCPUs (AMD EPYC).", "Together these used 33 vCPU-minutes."]}}